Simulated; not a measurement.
{"formula": "K2Ca(CO3)2", "space_group": "R-3m", "property": "relaxed structure and ground state", "method": {"name": "rev-vdW-DF2", "program": "VASP 6.6.1", "in_general": "The crystal is relaxed with density functional theory in VASP, a plane-wave PAW code, using rev-vdW-DF2, a nonlocal van der Waals functional, with spin. DFT starts from a learned potential's guess (PET-MAD or PET-OMat) where that lies near the starting structure, and from the starting structure too where the guess goes far. A few collinear magnetic orders are tried wherever a moment survives, and the relaxation keeps the starting symmetry unless such an order lowers it. All this is at 0 K, for perfectly ordered crystals, without zero-point energy, spin–orbit coupling or a Hubbard U. VASP gives the energies, forces and stresses, and our own optimiser moves the atoms and the cell, with the stress corrected for the finite cutoff."}, "values": {"volume_Å3_per_atom": 13.68, "density_g_per_cm3": 2.63, "formation_energy_eV_per_atom": -2.145, "band_gap_eV": 4.45, "least_direct_gap_eV": 4.45, "magnetic_order": "none"}, "structure": {"cell": {"a": 5.398, "c": 17.889}, "sites": [["K", "6c", 0, 0, 0.2097], ["Ca", "3a", 0, 0, 0], ["C", "6c", 0, 0, 0.4125], ["O", "18h", 0.1387, 0.8613, 0.587]], "relaxed_in": "rev-vdW-DF2", "starting_structure": "a measured one from the Crystallography Open Database", "before_relaxation": {"space_group": "R-3m", "cell": {"a": 5.382, "c": 18.156}, "sites": [["K", "6c", 0, 0, 0.2093], ["Ca", "3a", 0, 0, 0], ["C", "6c", 0, 0, 0.4117], ["O", "18h", 0.1378, 0.8622, 0.5875]]}}, "measured": ["Measured at an unlisted temperature: a = 5.382 Å and c = 18.156 Å (Effenberger and Langhof, Acta Crystallographica C, 1984; COD 9016684). The relaxed volume is 0.9% smaller. In the measured cell, the relaxed fractional coordinates put every atom within 0.02 Å of its measured place."], "notes_on_the_results": {"notes": ["Relaxed K₂Ca(CO₃)₂: space group R-3m, 11 atoms in the primitive cell, 13.68 Å³ per atom, 2.63 g/cm³", "Neighbours: K has 9 O (6 at 2.82 and 3 at 2.95 Å), 4 C (3 at 3.22 and 1 at 3.63 Å) and 3 K at 3.48 Å [3 more C at 3.89 Å]. Ca has 6 O at 2.31 Å [CaO₆ octahedron, angles 86 to 94°]. C has 3 O at 1.30 Å and 4 K (3 at 3.22 and 1 at 3.63 Å). O has 1 C at 1.30 Å, 1 Ca at 2.31 Å and 3 K (2 at 2.82 and 1 at 2.95 Å). The shortest K–Ca distance is 3.75 Å.", "Formation energy: −2.145 eV per atom, from bcc K (space group Im-3m), fcc Ca (space group Fm-3m), graphite (space group P6_3/mmc) and O₂ molecules.", "Magnetism: no moments survive from a start with parallel spins.", "Band gap (rev-vdW-DF2): 4.45 eV, direct, at Γ."]}, "run_times": {"this_calculation": ["VASP, rev-vdW-DF2 single point, 2 runs (11 atoms): 33 s (36 k-points, spin-polarised, light settings) and 55 s (196 k-points) on 16 vCPUs (AMD EPYC).", "The learned potential PET-OMat, finite-difference Hessian to precondition DFT's relaxation (11 atoms): 11 s on 4 vCPUs (AMD EPYC).", "VASP, rev-vdW-DF2 relaxation (11 atoms, 36 k-points, 3 steps): 60 s on 16 vCPUs (AMD EPYC).", "VASP, rev-vdW-DF2 single point with band energies (11 atoms, 108 k-points, bands at 73 k-points): 84 s on 16 vCPUs (AMD EPYC).", "Together these used 63 vCPU-minutes."]}}